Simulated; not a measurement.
{"formula": "SrAl2O4", "space_group": "P2_1", "property": "large polarons", "method": {"name": "r²SCAN, by Fröhlich's model and Feynman's solution of it, from the band masses, the Born charges and the vibrations at Γ", "program": "dft", "known_error": "In our tests on six simple semiconductors and halides, the electrons' coupling lay within 20% of the value that follows from measurements in five (listed by Devreese, arXiv:cond-mat/0004497) and was half of it in CuCl (whose measured phonon we took from memory), and holes, edges of d or f bands and compounds of Pb, Bi or Po weren't tested."}, "notes": ["Masses are in electron masses, at the polar phonons' energy from each band edge, and α is the Fröhlich coupling. The model leaves out short-range forces, which can trap a carrier whatever its α.", "Here k is in the reciprocal vectors of the cell that is given.", "The remaining notes are on the crystal's structure and ground state.", "The gap in r²SCAN is typically 20 to 30% too narrow, by our tests."], "caution": "Some of these results are doubtful; see the notes after them.", "values": {"electron_frohlich_coupling": 2.89, "electron_polaron_binding_meV": 153, "electron_polaron_mass_m_e": 0.79, "hole_frohlich_coupling": 9.58, "hole_polaron_binding_meV": null, "hole_polaron_mass_m_e": null, "mean_longitudinal_polar_phonon_meV": 51}, "structure": {"cell": {"a": 5.163, "b": 8.809, "c": 8.446, "beta": 93.5}, "sites": [["Sr", "2a", 0.1991, 0, 0.0302], ["Sr", "2a", 0.2515, 0.993, 0.4898], ["Al", "2a", 0.2001, 0.3229, 0.3199], ["Al", "2a", 0.2224, 0.3247, 0.7081], ["Al", "2a", 0.2711, 0.6547, 0.2001], ["Al", "2a", 0.2882, 0.6619, 0.8099], ["O", "2a", 0.0626, 0.1983, 0.8284], ["O", "2a", 0.0977, 0.8275, 0.7941], ["O", "2a", 0.1015, 0.5092, 0.7323], ["O", "2a", 0.1182, 0.275, 0.513], ["O", "2a", 0.344, 0.5027, 0.3283], ["O", "2a", 0.3537, 0.6064, 0.0082], ["O", "2a", 0.4085, 0.1769, 0.2686], ["O", "2a", 0.4367, 0.8218, 0.264]], "relaxed_in": "r²SCAN", "starting_structure": "a measured one from the Crystallography Open Database"}, "ground_state": {"method": "r²SCAN", "program": "dft", "energy_above_hull_meV_per_atom": 0, "magnetic_order": "none"}, "notes_on_the_results": {"notes": ["ε∞ is 2.75 and ε₀ is 8.83, and 1/ε∞ − 1/ε₀, as a mean over directions, is 0.249. The longitudinal polar modes that screen most lie between 17 and 116 meV. One mean stands for them only roughly.", "Electrons, at Γ: the conductivity mass is 0.44, and α uses ⟨√m⟩² = 0.44. Summed over the polar modes, α is 2.89, and with a mean phonon of 51 meV the length √(ħ/2mω) is 13.1 Å. The polaron is bound by 153 meV, and its mass is 0.79.", "Holes, at the zone-boundary point k = (0.5, 0, 0): the conductivity mass is 4.5, and α uses ⟨√m⟩² = 4.7. Summed over the polar modes, α is 9.58, and with a mean phonon of 51 meV the length √(ħ/2mω) is 4.0 Å. The polaron is bound by 639 meV, and its mass is 540. The polaron's binding and mass count as no value, since so strongly coupled a carrier may well trap itself and hop, which a large polaron's model doesn't describe."]}, "run_times": {"this_property": ["r²SCAN DFPT Γ-point phonons, permittivity and Born charges with their ground state (28 atoms, 24 k-points, 96-point k-mesh for the field's response in a reduced basis): 17 min on 16 vCPUs (Intel Xeon Platinum 8375C).", "r²SCAN single point with band energies, 2 runs (28 atoms, 24 k-points, bands at 105 k-points): 33 to 57 s each on 16 vCPUs (AMD EPYC).", "Together these used 5.0 vCPU-hours."]}}